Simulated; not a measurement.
{"formula": "Ag2TiO3", "space_group": "C2/c", "property": "Seebeck coefficient against doping and temperature", "of": {"carriers": "holes"}, "method": {"name": "Boltzmann equation at a constant relaxation time, on r²SCAN's bands with spin–orbit coupling", "program": "The DFT code and BoltzTraP2 26.3.1", "known_error": "In our only tests with gaps over 1 eV in r²SCAN, on three oxides and TiCoSb, whose gaps reach 2.2 eV, it fell short of all 14 measured coefficients, typically by a third. Our checks add no k-points between the lines that a note describes, so a value can occasionally be off by several times what they show, above all where many bands cross near an edge, as in a supercell."}, "notes": ["Each mass is that of one parabolic band with as many holes and the same conductivity or Seebeck coefficient.", "The values without an axis are for grains of all orientations side by side. In so low a symmetry the axes are the conductivity's principal ones, which are found anew at each doping and temperature.", "While one sign of carrier conducts, the coefficient depends on how the relaxation time changes with energy, and not on its length. The second set of values has scattering in proportion to the density of states, which in doped crystals missed measurements by more, nearly always falling short, and sometimes had the wrong sign.", "Doping only moves the Fermi level in the static crystal's bands, which is crude at 10²¹ per cm³. Phonon drag and polarons are left out, and whether the crystal can be so doped or so heated isn't calculated.", "The remaining notes are on the crystal's structure and ground state.", "r²SCAN puts Cu's and Ag's filled d levels too high, so such a compound's gap is typically 0.8 to 1.5 eV too narrow, and can close."], "caution": "Some of these results are doubtful; see the notes after them.", "structure": {"cell": {"a": 17.148, "b": 7.708, "c": 5.001, "beta": 104.95}, "sites": [["Ag", "8f", 0.0945, 0.0939, 0.0846], ["Ag", "8f", 0.2498, 0.3721, 0.2346], ["Ti", "8f", 0.0767, 0.3785, 0.6191], ["O", "4e", 0, 0.4265, 0.25], ["O", "4e", 0, 0.7653, 0.25], ["O", "8f", 0.134, 0.1945, 0.5372], ["O", "8f", 0.1352, 0.4314, 0.9892]], "relaxed_in": "r²SCAN", "starting_structure": "a measured one from the Crystallography Open Database"}, "values": {"net_doping_per_cm3": [1e+18, 1e+19, 1e+20, 1e+21], "seebeck_coefficient_microvolt_per_K": {"300 K": [704, 506, 312, 143], "600 K": [792, 593, 396, 202], "900 K": [822, 630, 432, 234]}, "seebeck_coefficient_with_scattering_by_density_of_states_microvolt_per_K": {"300 K": [633, 435, 241, 86], "600 K": [738, 540, 343, 157], "900 K": [745, 591, 394, 201]}, "seebeck_coefficient_by_axis_microvolt_per_K": {"best conducting": {"300 K": [711, 512, 317, 144], "600 K": [791, 593, 395, 201], "900 K": [819, 624, 425, 227]}, "second": {"300 K": [666, 468, null, 166], "600 K": [800, 601, 403, 205], "900 K": [818, 627, 429, 228]}, "third": {"300 K": [718, 520, null, 106], "600 K": [781, 583, 386, 204], "900 K": [842, 663, 466, 277]}}, "conductivity_over_relaxation_time_1e18_per_ohm_m_s": {"300 K": [0.0058, 0.057, 0.56, 4.5], "600 K": [0.0039, 0.039, 0.39, 3.6], "900 K": [0.003, 0.03, 0.3, 2.8]}, "conductivity_over_relaxation_time_by_axis_1e18_per_ohm_m_s": {"best conducting": {"300 K": [0.011, 0.11, 1.1, 9.3], "600 K": [0.0079, 0.079, 0.78, 7.2], "900 K": [0.006, 0.059, 0.59, 5.6]}, "second": {"300 K": [0.003, 0.03, 0.29, 2.5], "600 K": [0.0023, 0.023, 0.23, 2.1], "900 K": [0.0018, 0.018, 0.18, 1.6]}, "third": {"300 K": [0.003, 0.03, 0.28, 1.8], "600 K": [0.0016, 0.016, 0.16, 1.4], "900 K": [0.0013, 0.013, 0.13, 1.2]}}, "undoped_seebeck_coefficient_microvolt_per_K": {"900 K": -736}, "undoped_seebeck_coefficient_with_scattering_by_density_of_states_microvolt_per_K": {"900 K": -924}, "undoped_seebeck_coefficient_by_axis_microvolt_per_K": {"best conducting": {"900 K": -910}, "second": {"900 K": -626}, "third": {"900 K": -582}}, "undoped_conductivity_over_relaxation_time_1e18_per_ohm_m_s": {"900 K": 0.00047}, "undoped_conductivity_over_relaxation_time_by_axis_1e18_per_ohm_m_s": {"best conducting": {"900 K": 0.00059}, "second": {"900 K": 0.00056}, "third": {"900 K": 0.00026}}, "undoped_carriers_of_each_sign_per_cm3": {"900 K": 2e+16}, "fermi_level_below_the_valence_band_top_eV": {"300 K": [-0.15, -0.09, -0.03, 0.05], "600 K": [-0.37, -0.25, -0.13, 0.0], "900 K": [-0.6, -0.42, -0.24, -0.06]}, "conductivity_mass_in_electron_masses": {"300 K": [4.9, 4.9, 5.1, 6.2], "600 K": [7.2, 7.2, 7.3, 7.9], "900 K": [9.4, 9.4, 9.4, 10]}, "seebeck_mass_in_electron_masses": {"300 K": [5.1, 5.1, 5.2, 5.7], "600 K": [5.0, 5.0, 5.0, 4.9], "900 K": [4.5, 4.5, 4.4, 4.3]}, "highest_power_factor_over_relaxation_time_1e10_W_per_m_K2_s": {"300 K": 9.3, "600 K": 15, "900 K": 15}, "doping_at_that_power_factor_per_cm3": {"300 K": 1e+21, "600 K": 1e+21, "900 K": 1e+21}, "seebeck_coefficient_at_that_power_factor_microvolt_per_K": {"300 K": 143, "600 K": 202, "900 K": 234}, "gap_of_these_bands_eV": 1.63}, "ground_state": {"method": "r²SCAN", "program": "dft", "energy_above_hull_meV_per_atom": 9, "magnetic_order": "none"}, "notes_on_the_results": {"notes": ["The bands have a gap of 1.63 eV, against a gap of 1.66 eV without spin–orbit coupling.", "Within 0.3 eV of their top, the valence bands have maxima at a point near k = (0.98, 0.35, 0) (2 valleys), at Γ (one valley, 0.09 eV lower) and at the zone-boundary point k = (0, 0, 0.5) (one valley, 0.14 eV lower). Here k is in the reciprocal axes of the conventional cell. Valleys with a barrier of under 15 meV between them count as one. Where two bands cross, the interpolation can make the crossing look like a valley.", "The sums count the calculated bands' states within 1.2 eV of the band edges, with BoltzTraP2's limit on the Fermi function's argument (fd._FD_XMAX) set to 60. For the second set, our script finds the mean squared velocity at each energy in bins of 0.005 meV, on up to eight randomly shifted k-meshes.", "BoltzTraP2 interpolated the bands from 433 k-points that symmetry leaves distinct, and misses further points near the edges by about 1 meV. The crystal's lattice planes lie up to 8.3 Å apart, so each k-point near a band edge was put on a line of 12 across the zone, at right angles to those planes. As a check, the sums were repeated with lines of half as many, and with a Fourier series that is smoother from one line to the next, each time with other random shifts. That changes the given tables of Seebeck coefficients and conductivities by 2% or less, with a coefficient's size taken as at least 86 μV/K and at most 500. Any that it changes by over 5%, or doesn't give, is null, as is an axis's coefficient wherever its conductivity is. So is any mass or power factor that rests on one, or itself changes by over 10%, or whose best doping isn't settled.", "At 900 K and light doping, the undoped crystal's own electrons and holes shrink the second set's values. Those values then hang on the gap.", "The undoped values hang on the gap, and the coefficient above all on the assumption that electrons and holes have the same relaxation time. At 900 K they hold only for a perfect crystal, since a real one's defects can outnumber so few carriers. At 300 and 600 K so few carriers cross the gap that they aren't given.", "The highest power factor is sought among the dopings of 10¹⁷ to 10²¹ per cm³ that give the coefficient the carriers' own sign, and leave the Fermi level within 0.5 eV of the gap. At 300, 600 and 900 K it is still rising at one of those limits."]}, "run_times": {"this_property": ["r²SCAN+SOC single point with band energies, 2 runs (24 atoms, 32 k-points): 36 s (bands at 42 k-points) and 98 s (bands at 146 k-points) on 16 vCPUs (AMD EPYC).", "r²SCAN+SOC single point with band energies, 2 runs (24 atoms, 32 k-points): 3.5 min (bands at 145 k-points) and 4.2 min (bands at 146 k-points) on 16 vCPUs (Intel Xeon).", "BoltzTraP2, band interpolation and Boltzmann transport, 3 runs (24 atoms, 16 bands): from 13 s (217 irreducible k-points) to 15 s (433 irreducible k-points) on 4 vCPUs (Intel Xeon), summing to 43 s.", "BoltzTraP2, band interpolation and search for valleys (24 atoms, 16 bands, 148 irreducible k-points): 2 s on 4 vCPUs (AMD EPYC).", "Together these used 2.7 vCPU-hours."]}}